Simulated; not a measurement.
{"step": "Ti(N(CH3)2)Cl* → Ti(N(CH3)2)* + Cl*", "face": "C54-TiSi₂(131)", "about": "Part of a network of reactions for the thermal atomic layer deposition of TiSi2 on itself. The slab was cut from the crystal at rev-vdW-DF2's lattice (a = 4.805, b = 8.267, c = 8.541 Å), and is 7.5 Å thick, with its lowest 50% of atoms held and Si and Ti outermost. In rev-vdW-DF2 its surface energy is 10% above that of the lowest face that was tried, (111), at chemical potentials midway between those of the film's equilibria with its two neighbouring solids. In rev-vdW-DF2's tests of this slab with Cl, CO and an adatom, a finer k-mesh than the energies' moved an energy of adsorption by up to 0.01 eV (0.8%), a wider cell (where the site was the same) by 0.008 eV (0.5%), and more held layers by 0.01 eV (0.7%), where the percentages are of those energies' mean size. By rev-vdW-DF2's static energies this ending would take up more Si even at the film's Si-poor limit, so a lone fragment here binds to a face that would probably be partly covered. The film is taken to be this form of the crystal, though it may grow in another, or be amorphous.", "method": "Plane-wave PAW DFT in our DFT code. rev-vdW-DF2 made the structures and vibrations, from starts that learned potentials proposed, and r²SCAN+rVV10, optB88-vdW and RPBE are single points on those structures. optB88-vdW is close kin to rev-vdW-DF2, so their agreement shows little, and RPBE has no dispersion, so it binds large fragments too weakly. A star marks what is adsorbed. Each fragment is alone in its cell on a clean face, where a film that grows is crowded and rough. Energies are electronic, with no zero-point energy unless they say so. The slab is Ti24Si48, with its lowest 36 atoms held, in a cell of 1.11 nm² by 25 Å, with a dipole correction. Its k-mesh is 2×2 shifted for structures and 3×3 shifted for energies, which are extrapolated from a Gaussian smearing of 0.2 eV. Each energy had a search for lower electronic states. rev-vdW-DF2's also tested for a magnet, and the other methods have spin only where it found one. Wavenumbers are with the slab held still, so by the reduced mass the stretch of a bond to one of its atoms is too low, by up to about half where that atom is much the lighter. Reactants and products are each at their lowest found, and apart, from runs that aren't among those timed here. Atoms count as bonded within 1.22 times the sum of their covalent radii plus 0.1 Å, and hollows of different stacking aren't told apart.", "search": "The learned potential PET-MAD began 18 scans and 40 guesses with the bonds half made, and refined the lowest, which it also tried at 24 other places. Another learned potential climbed from 32 copies of the lowest tops. DFT tried 3 of the lowest paths, and a lower one may exist. Moves between sites and conformers are taken to be faster than the step. One calculator jumped between all these structures, which is the likely cause of any warning on its trajectory's energy.", "known_errors": ["Against 15 barriers of small molecules on Ru, Rh, Ir and NiAl, derived from measurements (three are those of functionals that match molecular beams, one of them RPBE), the mean absolute error was 0.41 eV (46% of the mean size) in rev-vdW-DF2, 0.50 (55%) in r²SCAN+rVV10, 0.35 (39%) in optB88-vdW and 0.16 (18%) in RPBE. On average rev-vdW-DF2 put the 7 from the gas 0.56 eV (77%) too low, the 5 splittings on the surface 0.29 eV (31%) too low and the 3 recombinations 0.28 eV (22%) too high. In rev-vdW-DF2, 29 differences between them of over 0.2 eV (0.87 on average) were 58% off, and 86% had the right sign. So rev-vdW-DF2 missed our pass mark (0.2 eV and 25%, with differences under 50% off and 85% right in sign). RPBE met it. Trends between faces are barely tested. No measured case had a halogen, a precursor or a large ligand, or was on Mo or a silicide.", "In all 26 whole reactions that were checked against tabulated enthalpies (of metal halides, carbonyls and RuO₄), all four methods put the way from the gaseous precursor to the film too far uphill, by a mean 1.6 to 1.9 eV a molecule (47% to 57% of the mean size). Their spread doesn't show this error, and how it's shared among the steps is unknown.", "A random 162 steps were searched again on PET-MAD alone, about three times as hard and from another seed. In rev-vdW-DF2 its top was over 0.1 eV lower (about 14% of a typical barrier) in 24, and that much higher in 11. Only 10 of the lower ones were converged saddles that lead to the products, and those were at most 0.5 eV lower.", "As a test of the program alone, VASP made r²SCAN+rVV10 single points on the same structures for 1099 steps of smaller fragments without spin. Its barriers differed from our DFT code's by a mean 0.004 eV (0.6% of their mean size), and by at most 0.03."], "outcome": "The top is a saddle that was converged on DFT's forces, with a negative curvature along its mode. DFT relaxations from its two sides gave the structures before and after it. Those could stop at 0.05 eV/Å, so either may be a shelf and no true minimum.", "top_above_the_reactants_eV": {"rev-vdW-DF2": 1.32, "r²SCAN+rVV10": 1.42, "optB88-vdW": 1.31, "RPBE": 1.37, "range": "0.11 eV, 8% of their mean size (0.11 eV without RPBE)"}, "reaction_energy_eV": {"rev-vdW-DF2": 1.04, "r²SCAN+rVV10": 1.14, "optB88-vdW": 1.05, "RPBE": 1.04, "range": "0.10 eV, 9% of their mean size (0.10 eV without RPBE)", "signs": "agree"}, "rates": {"about": "By transition-state theory, at kT/h over the highest in free energy of the top and the two sides, with no tunnelling, diffusion or count of equivalent paths. Where two fragments meet, a constant is per site, and is to be multiplied by both coverages. The adsorbate's atoms vibrate harmonically on a rigid slab, with imaginary modes and those under 50 cm⁻¹ raised to that, which understates the entropy of what is loosely bound.", "°C": [200, 300, 400], "forward": {"rev-vdW-DF2_zero_point_change_to_the_top_eV": -0.02, "rev-vdW-DF2_prefactor_over_the_top_at_300_°C_per_s": "3.6e+12", "log10_rate_constant_per_s": {"rev-vdW-DF2": [-1.3, 1.1, 2.8], "r²SCAN+rVV10": [-2.4, 0.2, 2.1], "optB88-vdW": [-1.2, 1.2, 2.9], "RPBE": [-1.8, 0.7, 2.5], "range": [1.2, 1.0, 0.8], "range_without_RPBE": [1.2, 1.0, 0.8]}}, "backward": {"rev-vdW-DF2_zero_point_change_to_the_top_eV": 0.0, "rev-vdW-DF2_prefactor_over_the_top_at_300_°C_per_s": "2.2e+12", "log10_rate_constant_per_s": {"rev-vdW-DF2": [9.4, 9.9, 10.3], "r²SCAN+rVV10": [9.4, 9.9, 10.3], "optB88-vdW": [9.5, 10.0, 10.4], "RPBE": [8.8, 9.5, 9.9], "range": [0.7, 0.5, 0.5], "range_without_RPBE": [0.1, 0.1, 0.1]}}}, "in_rev-vdW-DF2": {"apart": {"Ti(N(CH3)2)Cl*": "Ti to 3 Si and 2 Ti; N to 1 Ti; Cl to 1 Ti", "Ti(N(CH3)2)*": "Ti to 4 Si and 2 Ti; C to 1 Ti; H to 1 Ti; N to 1 Ti", "Cl*": "Cl to 1 Ti"}, "along_the_path": {"before": {"eV_against_the_top_on_the_structures_mesh": -0.43, "parting_Ti1–Cl11_Å": 2.3, "bonded": "Ti to 2 Si and 2 Ti; N to 1 Ti"}, "top": {"eV_against_the_top_on_the_structures_mesh": 0.0, "parting_Ti1–Cl11_Å": 3.05, "bonded": "Ti to 3 Si and 2 Ti; N to 1 Ti; Cl to 2 Ti"}, "after": {"eV_against_the_top_on_the_structures_mesh": -0.01, "parting_Ti1–Cl11_Å": 3.47, "bonded": "Ti to 3 Si and 2 Ti; N to 1 Ti; Cl to 2 Ti"}}, "at_the_top": {"bonds_to_the_slab_Å": {"Ti1–Si(s)": [2.43, 2.44, 2.78], "Ti1–Ti(s)": [2.81, 3.08], "N6–Ti(s)": [2.13], "Cl11–Ti(s)": [2.52, 2.73]}, "own_bonds_Å": {"Ti1–N6": 2.11, "C2–N6": 1.48, "N6–C7": 1.47}, "bader_charge_e": -0.15, "bader_charges_e": {"Ti1": 1.19, "C2": 0.27, "N6": -1.17, "C7": 0.28, "Cl11": -0.73}, "work_function_eV": {"clean": 4.38, "with_it": 3.68}, "d_band_centre_of_the_bonded_atoms_when_clean_eV": 1.04, "largest_move_of_a_slab_atom_Å": 0.73, "wavenumbers_cm-1": "49 74 87 96 113 136 163 176 194 212 235 247 295 400 469 875 1015 1058 1089 1116 1194 1380 1401 1414 1426 1435 1449 2844 2846 2910 2920 2980 2991", "structure_Å": "Ti1 0.00 0.00 1.50; C2 0.56 -2.49 3.00; H3 1.24 -3.26 3.39; H4 -0.26 -2.99 2.45; H5 0.12 -1.97 3.87; N6 1.29 -1.56 2.11; C7 2.42 -0.97 2.84; H8 3.17 -1.75 3.12; H9 2.09 -0.49 3.79; H10 2.93 -0.22 2.22; Cl11 -2.03 2.25 1.83; Ti(s) -1.55 1.08 -0.58; Si(s) 0.99 0.02 -0.71; Si(s) -1.19 -1.46 -0.05; Ti(s) 1.48 -2.32 0.13; Si(s) 0.57 2.39 0.20; Ti(s) -2.44 3.97 0.03"}}, "doubts": ["Some of these results are doubtful; see the notes after them."], "notes_on_the_results": {"doubts": ["On a rigid slab the saddle has no imaginary mode, so its lowest one is left out of the rates."]}, "run_times": ["a search for a fragment's poses with the learned potential PET-MAD (83 atoms): 595 s on 16 vCPUs (AMD EPYC).", "a search for a step's saddles with the learned potential PET-MAD (83 atoms): 1,734 s on 16 vCPUs (AMD EPYC).", "rev-vdW-DF2 search for a saddle and its ends in our DFT code, with the learned potential PET-MAD choosing the steps, 2 runs (83 atoms): 533 to 734 s each on 16 vCPUs (AMD EPYC).", "rev-vdW-DF2 relaxation of a slab in our DFT code (72 atoms): 31 s on 16 vCPUs (AMD EPYC).", "rev-vdW-DF2 single point on a slab in our DFT code, with a search for lower electronic states, 3 runs (72 to 83 atoms): 14 to 344 s each on 16 vCPUs (AMD EPYC).", "r²SCAN+rVV10 single point on a slab in our DFT code, with a search for lower electronic states, 2 runs (72 to 83 atoms): 104 to 113 s each on 16 vCPUs (AMD EPYC).", "optB88-vdW single point on a slab in our DFT code, with a search for lower electronic states, 2 runs (72 to 83 atoms): 31 to 85 s each on 16 vCPUs (AMD EPYC, Intel Xeon).", "RPBE single point on a slab in our DFT code, with a search for lower electronic states, 2 runs (72 to 83 atoms): 26 to 40 s each on 16 vCPUs (AMD EPYC, Intel Xeon).", "searches for saddles and their ends with a learned potential, and not DFT (83 atoms): 32 s on one shared H100.", "rev-vdW-DF2 force constants of an adsorbate by finite differences in our DFT code, 2 runs (83 atoms): 489 to 621 s each on 16 vCPUs (AMD EPYC)."]}